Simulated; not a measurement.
{"formula": "MnB4O7", "space_group": "Cmcm", "property": "shifts of the vibrations at Γ with pressure", "method": {"name": "harmonic modes at Γ, from force constants by displacements in r²SCAN+U, in cells with 2% less and more volume, with the shape and atoms relaxed, in the same magnetic order", "program": "The DFT code, with our own scripts for the modes and their slopes", "known_error": "We haven't tested a magnet's slopes against measurement, but in 14 insulators without moments, half of 62 measured slopes, all under 10 cm⁻¹ per GPa, were met within 0.4."}, "notes": ["A Grüneisen parameter is −d ln ν/d ln V, and a slope is that times the frequency over the bulk modulus, both at zero pressure and 0 K.", "In our tests, two codes' Grüneisen parameters differed by up to 0.15 for lines above 170 cm⁻¹, and mostly by up to 0.4 for those from 90 to 150, and none under 90 was compared. For a line near 90 cm⁻¹ that pressure softens fast, they were −5.9 and −4.4.", "Polar modes are taken at their transverse frequencies.", "The magnetic order lowers the symmetry, and so splits some lines. Their means are given.", "The remaining notes are on the crystal's structure and ground state.", "A real form can lie above another if it is made at high pressure or temperature. DFT can also misrank two forms, as r²SCAN puts rutile above anatase, and hcp Co above bcc.", "In our tests on oxides of divalent Mn or Ni, the gap in r²SCAN with a U was mostly too narrow, by up to 1.8 eV.", "r²SCAN+U can choose the wrong magnetic order, or give one to a crystal that really has none."], "values": {"highest_mode_slope_cm-1_per_GPa": 3.9, "highest_mode_gruneisen_parameter": 0.72, "least_gruneisen_parameter_of_modes_from_50_cm-1": 0.01, "modes": [{"frequency_cm-1": 165, "symmetry": "B1g", "allowed_in": "Raman", "gruneisen_parameter": 1.0, "slope_cm-1_per_GPa": 0.7, "kinetic_energy_and_motion": "Mn 73%, O 22%"}, {"frequency_cm-1": 172, "symmetry": "B3g", "allowed_in": "Raman", "gruneisen_parameter": 1.17, "slope_cm-1_per_GPa": 0.9, "kinetic_energy_and_motion": "Mn 85%"}, {"frequency_cm-1": 184, "symmetry": "Ag", "allowed_in": "Raman", "gruneisen_parameter": 1.61, "slope_cm-1_per_GPa": 1.3, "kinetic_energy_and_motion": "Mn 97%"}, {"frequency_cm-1": 201, "symmetry": "B2u", "allowed_in": "infrared", "gruneisen_parameter": 1.57, "slope_cm-1_per_GPa": 1.4, "kinetic_energy_and_motion": "Mn 70%, O 24%"}, {"frequency_cm-1": 205, "symmetry": "B1u", "allowed_in": "infrared", "gruneisen_parameter": 1.21, "slope_cm-1_per_GPa": 1.1, "kinetic_energy_and_motion": "Mn 55%, O 41%"}, {"frequency_cm-1": 214, "symmetry": "B2g", "allowed_in": "Raman", "gruneisen_parameter": 0.5, "slope_cm-1_per_GPa": 0.5, "kinetic_energy_and_motion": "O 84%, B 16%"}, {"frequency_cm-1": 237, "symmetry": "B3u", "allowed_in": "infrared", "gruneisen_parameter": 2.45, "slope_cm-1_per_GPa": 2.6, "kinetic_energy_and_motion": "Mn 71%, O 23%"}, {"frequency_cm-1": 260, "symmetry": "B1g", "allowed_in": "Raman", "gruneisen_parameter": 0.73, "slope_cm-1_per_GPa": 0.9, "kinetic_energy_and_motion": "O 73%, Mn 21%"}, {"frequency_cm-1": 270, "symmetry": "B1u", "allowed_in": "infrared", "gruneisen_parameter": 0.51, "slope_cm-1_per_GPa": 0.6, "kinetic_energy_and_motion": "O 91%"}, {"frequency_cm-1": 307, "symmetry": "B3g", "allowed_in": "Raman", "gruneisen_parameter": 0.61, "slope_cm-1_per_GPa": 0.8, "kinetic_energy_and_motion": "O 89%"}, {"frequency_cm-1": 314, "symmetry": "Au", "allowed_in": "neither Raman nor infrared", "gruneisen_parameter": 0.01, "slope_cm-1_per_GPa": 0.0, "kinetic_energy_and_motion": "O 91%"}, {"frequency_cm-1": 317, "symmetry": "Ag", "allowed_in": "Raman", "gruneisen_parameter": 1.14, "slope_cm-1_per_GPa": 1.6, "kinetic_energy_and_motion": "O 77%, B 22%"}, {"frequency_cm-1": 344, "symmetry": "B1u", "allowed_in": "infrared", "gruneisen_parameter": 0.89, "slope_cm-1_per_GPa": 1.4, "kinetic_energy_and_motion": "O 75%"}, {"frequency_cm-1": 367, "symmetry": "B1g", "allowed_in": "Raman", "gruneisen_parameter": 1.3, "slope_cm-1_per_GPa": 2.2, "kinetic_energy_and_motion": "O 63%, B 33%"}, {"frequency_cm-1": 374, "symmetry": "B2u", "allowed_in": "infrared", "gruneisen_parameter": 0.94, "slope_cm-1_per_GPa": 1.6, "kinetic_energy_and_motion": "O 91%"}, {"frequency_cm-1": 388, "symmetry": "B2g", "allowed_in": "Raman", "gruneisen_parameter": 1.91, "slope_cm-1_per_GPa": 3.3, "kinetic_energy_and_motion": "O 64%, B 36%"}, {"frequency_cm-1": 438, "symmetry": "B3g", "allowed_in": "Raman", "gruneisen_parameter": 1.39, "slope_cm-1_per_GPa": 2.7, "kinetic_energy_and_motion": "O 80%"}, {"frequency_cm-1": 442, "symmetry": "B3g", "allowed_in": "Raman", "gruneisen_parameter": 0.75, "slope_cm-1_per_GPa": 1.5, "kinetic_energy_and_motion": "O 95%"}, {"frequency_cm-1": 447, "symmetry": "B3u", "allowed_in": "infrared", "gruneisen_parameter": 0.58, "slope_cm-1_per_GPa": 1.2, "kinetic_energy_and_motion": "O 93%"}, {"frequency_cm-1": 452, "symmetry": "Au", "allowed_in": "neither Raman nor infrared", "gruneisen_parameter": 1.21, "slope_cm-1_per_GPa": 2.5, "kinetic_energy_and_motion": "O 89%"}, {"frequency_cm-1": 462, "symmetry": "Ag", "allowed_in": "Raman", "gruneisen_parameter": 0.86, "slope_cm-1_per_GPa": 1.8, "kinetic_energy_and_motion": "O 77%, B 23%"}, {"frequency_cm-1": 467, "symmetry": "B1g", "allowed_in": "Raman", "gruneisen_parameter": 1.08, "slope_cm-1_per_GPa": 2.3, "kinetic_energy_and_motion": "O 73%, B 26%"}, {"frequency_cm-1": 498, "symmetry": "B2g", "allowed_in": "Raman", "gruneisen_parameter": 0.34, "slope_cm-1_per_GPa": 0.8, "kinetic_energy_and_motion": "O 80%, B 20%"}, {"frequency_cm-1": 524, "symmetry": "B3u", "allowed_in": "infrared", "gruneisen_parameter": 0.68, "slope_cm-1_per_GPa": 1.6, "kinetic_energy_and_motion": "O 95%"}, {"frequency_cm-1": 528, "symmetry": "B2u", "allowed_in": "infrared", "gruneisen_parameter": 1.22, "slope_cm-1_per_GPa": 2.9, "kinetic_energy_and_motion": "O 89%"}, {"frequency_cm-1": 539, "symmetry": "B1u", "allowed_in": "infrared", "gruneisen_parameter": 2.17, "slope_cm-1_per_GPa": 5.3, "kinetic_energy_and_motion": "O 69%, B 31%; stretches B–O"}, {"frequency_cm-1": 541, "symmetry": "B2g", "allowed_in": "Raman", "gruneisen_parameter": 0.92, "slope_cm-1_per_GPa": 2.3, "kinetic_energy_and_motion": "O 64%, B 36%"}, {"frequency_cm-1": 547, "symmetry": "Ag", "allowed_in": "Raman", "gruneisen_parameter": 0.83, "slope_cm-1_per_GPa": 2.0, "kinetic_energy_and_motion": "O 96%"}, {"frequency_cm-1": 554, "symmetry": "Au", "allowed_in": "neither Raman nor infrared", "gruneisen_parameter": 0.24, "slope_cm-1_per_GPa": 0.6, "kinetic_energy_and_motion": "O 67%, B 33%"}, {"frequency_cm-1": 556, "symmetry": "B1g", "allowed_in": "Raman", "gruneisen_parameter": 2.06, "slope_cm-1_per_GPa": 5.2, "kinetic_energy_and_motion": "B 66%, O 34%; stretches B–O"}, {"frequency_cm-1": 605, "symmetry": "B1u", "allowed_in": "infrared", "gruneisen_parameter": 0.81, "slope_cm-1_per_GPa": 2.2, "kinetic_energy_and_motion": "B 52%, O 47%"}, {"frequency_cm-1": 617, "symmetry": "Ag", "allowed_in": "Raman", "gruneisen_parameter": 1.69, "slope_cm-1_per_GPa": 4.7, "kinetic_energy_and_motion": "O 85%"}, {"frequency_cm-1": 622, "symmetry": "B2u", "allowed_in": "infrared", "gruneisen_parameter": 1.67, "slope_cm-1_per_GPa": 4.7, "kinetic_energy_and_motion": "O 85%, B 15%"}, {"frequency_cm-1": 625, "symmetry": "B1g", "allowed_in": "Raman", "gruneisen_parameter": 1.33, "slope_cm-1_per_GPa": 3.8, "kinetic_energy_and_motion": "O 80%, B 20%"}, {"frequency_cm-1": 640, "symmetry": "B3g", "allowed_in": "Raman", "gruneisen_parameter": 1.3, "slope_cm-1_per_GPa": 3.8, "kinetic_energy_and_motion": "B 65%, O 35%"}, {"frequency_cm-1": 650, "symmetry": "B2g", "allowed_in": "Raman", "gruneisen_parameter": 1.99, "slope_cm-1_per_GPa": 5.8, "kinetic_energy_and_motion": "O 51%, B 49%; stretches B–O"}, {"frequency_cm-1": 654, "symmetry": "B3u", "allowed_in": "infrared", "gruneisen_parameter": 1.34, "slope_cm-1_per_GPa": 4.0, "kinetic_energy_and_motion": "B 63%, O 37%"}, {"frequency_cm-1": 683, "symmetry": "B2u", "allowed_in": "infrared", "gruneisen_parameter": 2.03, "slope_cm-1_per_GPa": 6.2, "kinetic_energy_and_motion": "B 65%, O 35%; stretches B–O"}, {"frequency_cm-1": 693, "symmetry": "B1u", "allowed_in": "infrared", "gruneisen_parameter": 1.05, "slope_cm-1_per_GPa": 3.3, "kinetic_energy_and_motion": "O 66%, B 34%"}, {"frequency_cm-1": 694, "symmetry": "Au", "allowed_in": "neither Raman nor infrared", "gruneisen_parameter": 1.97, "slope_cm-1_per_GPa": 6.2, "kinetic_energy_and_motion": "O 58%, B 42%; stretches B–O"}, {"frequency_cm-1": 705, "symmetry": "Ag", "allowed_in": "Raman", "gruneisen_parameter": 0.89, "slope_cm-1_per_GPa": 2.8, "kinetic_energy_and_motion": "B 51%, O 49%"}, {"frequency_cm-1": 722, "symmetry": "B3u", "allowed_in": "infrared", "gruneisen_parameter": 0.58, "slope_cm-1_per_GPa": 1.9, "kinetic_energy_and_motion": "O 59%, B 41%"}, {"frequency_cm-1": 730, "symmetry": "B1g", "allowed_in": "Raman", "gruneisen_parameter": 1.13, "slope_cm-1_per_GPa": 3.7, "kinetic_energy_and_motion": "O 87%"}, {"frequency_cm-1": 739, "symmetry": "B2u", "allowed_in": "infrared", "gruneisen_parameter": 0.72, "slope_cm-1_per_GPa": 2.4, "kinetic_energy_and_motion": "O 72%, B 28%"}, {"frequency_cm-1": 748, "symmetry": "B3g", "allowed_in": "Raman", "gruneisen_parameter": 0.92, "slope_cm-1_per_GPa": 3.1, "kinetic_energy_and_motion": "O 97%"}, {"frequency_cm-1": 773, "symmetry": "Ag", "allowed_in": "Raman", "gruneisen_parameter": 1.39, "slope_cm-1_per_GPa": 4.8, "kinetic_energy_and_motion": "O 84%, B 15%; stretches B–O"}, {"frequency_cm-1": 781, "symmetry": "B2u", "allowed_in": "infrared", "gruneisen_parameter": 0.81, "slope_cm-1_per_GPa": 2.9, "kinetic_energy_and_motion": "O 69%, B 31%"}, {"frequency_cm-1": 792, "symmetry": "B3u", "allowed_in": "infrared", "gruneisen_parameter": 1.41, "slope_cm-1_per_GPa": 5.0, "kinetic_energy_and_motion": "O 87%; stretches B–O"}, {"frequency_cm-1": 867, "symmetry": "B3u", "allowed_in": "infrared", "gruneisen_parameter": 1.02, "slope_cm-1_per_GPa": 4.0, "kinetic_energy_and_motion": "O 62%, B 38%; stretches B–O"}, {"frequency_cm-1": 886, "symmetry": "B1g", "allowed_in": "Raman", "gruneisen_parameter": 1.12, "slope_cm-1_per_GPa": 4.5, "kinetic_energy_and_motion": "O 70%, B 30%; stretches B–O"}, {"frequency_cm-1": 904, "symmetry": "Ag", "allowed_in": "Raman", "gruneisen_parameter": 0.85, "slope_cm-1_per_GPa": 3.5, "kinetic_energy_and_motion": "O 63%, B 37%"}, {"frequency_cm-1": 933, "symmetry": "B3g", "allowed_in": "Raman", "gruneisen_parameter": 0.87, "slope_cm-1_per_GPa": 3.7, "kinetic_energy_and_motion": "O 60%, B 40%; stretches B–O"}, {"frequency_cm-1": 967, "symmetry": "Au", "allowed_in": "neither Raman nor infrared", "gruneisen_parameter": 0.73, "slope_cm-1_per_GPa": 3.2, "kinetic_energy_and_motion": "O 64%, B 36%; stretches B–O"}, {"frequency_cm-1": 978, "symmetry": "B1g", "allowed_in": "Raman", "gruneisen_parameter": 0.98, "slope_cm-1_per_GPa": 4.3, "kinetic_energy_and_motion": "B 56%, O 44%; stretches B–O"}, {"frequency_cm-1": 1028, "symmetry": "B1g", "allowed_in": "Raman", "gruneisen_parameter": 0.84, "slope_cm-1_per_GPa": 3.9, "kinetic_energy_and_motion": "B 74%, O 25%; stretches B–O"}, {"frequency_cm-1": 1037, "symmetry": "B1u", "allowed_in": "infrared", "gruneisen_parameter": 0.93, "slope_cm-1_per_GPa": 4.3, "kinetic_energy_and_motion": "B 60%, O 40%; stretches B–O"}, {"frequency_cm-1": 1040, "symmetry": "B2g", "allowed_in": "Raman", "gruneisen_parameter": 0.94, "slope_cm-1_per_GPa": 4.4, "kinetic_energy_and_motion": "B 55%, O 45%; stretches B–O"}, {"frequency_cm-1": 1041, "symmetry": "B2u", "allowed_in": "infrared", "gruneisen_parameter": 0.8, "slope_cm-1_per_GPa": 3.8, "kinetic_energy_and_motion": "B 82%, O 18%; stretches B–O"}, {"frequency_cm-1": 1061, "symmetry": "B3u", "allowed_in": "infrared", "gruneisen_parameter": 1.0, "slope_cm-1_per_GPa": 4.8, "kinetic_energy_and_motion": "B 63%, O 36%; stretches B–O"}, {"frequency_cm-1": 1064, "symmetry": "Ag", "allowed_in": "Raman", "gruneisen_parameter": 0.75, "slope_cm-1_per_GPa": 3.6, "kinetic_energy_and_motion": "B 79%, O 21%; stretches B–O"}, {"frequency_cm-1": 1084, "symmetry": "B2u", "allowed_in": "infrared", "gruneisen_parameter": 0.74, "slope_cm-1_per_GPa": 3.6, "kinetic_energy_and_motion": "B 82%, O 18%; stretches B–O"}, {"frequency_cm-1": 1090, "symmetry": "B1u", "allowed_in": "infrared", "gruneisen_parameter": 0.56, "slope_cm-1_per_GPa": 2.8, "kinetic_energy_and_motion": "B 81%, O 19%; stretches B–O"}, {"frequency_cm-1": 1151, "symmetry": "B2g", "allowed_in": "Raman", "gruneisen_parameter": 0.53, "slope_cm-1_per_GPa": 2.7, "kinetic_energy_and_motion": "B 90%; stretches B–O"}, {"frequency_cm-1": 1154, "symmetry": "B2u", "allowed_in": "infrared", "gruneisen_parameter": 0.7, "slope_cm-1_per_GPa": 3.6, "kinetic_energy_and_motion": "B 54%, O 46%; stretches B–O"}, {"frequency_cm-1": 1164, "symmetry": "Au", "allowed_in": "neither Raman nor infrared", "gruneisen_parameter": 0.59, "slope_cm-1_per_GPa": 3.1, "kinetic_energy_and_motion": "B 69%, O 31%; stretches B–O"}, {"frequency_cm-1": 1178, "symmetry": "B1g", "allowed_in": "Raman", "gruneisen_parameter": 0.72, "slope_cm-1_per_GPa": 3.8, "kinetic_energy_and_motion": "B 71%, O 29%; stretches B–O"}, {"frequency_cm-1": 1182, "symmetry": "Ag", "allowed_in": "Raman", "gruneisen_parameter": 0.69, "slope_cm-1_per_GPa": 3.7, "kinetic_energy_and_motion": "B 54%, O 46%; stretches B–O"}, {"frequency_cm-1": 1190, "symmetry": "B3g", "allowed_in": "Raman", "gruneisen_parameter": 0.58, "slope_cm-1_per_GPa": 3.1, "kinetic_energy_and_motion": "B 65%, O 34%; stretches B–O"}, {"frequency_cm-1": 1195, "symmetry": "B3u", "allowed_in": "infrared", "gruneisen_parameter": 0.72, "slope_cm-1_per_GPa": 3.9, "kinetic_energy_and_motion": "O 54%, B 46%; stretches B–O"}], "bulk_modulus_GPa": 221, "percent_change_of_axes_for_1_percent_of_volume": {"a": 0.27, "b": 0.37, "c": 0.35}}, "structure": {"cell": {"a": 10.888, "b": 6.65, "c": 5.191}, "sites": [["Mn", "4c", 0, 0.2223, 0.25], ["B", "8e", 0.293, 0, 0], ["B", "8g", 0.1194, 0.7966, 0.25], ["O", "4c", 0, 0.9015, 0.25], ["O", "8g", 0.2156, 0.9737, 0.25], ["O", "16h", 0.1331, 0.3223, 0.5234]], "relaxed_in": "r²SCAN+U (U = 1.7 eV on Mn)", "starting_structure": "a calculated one from the Materials Project"}, "ground_state": {"method": "r²SCAN+U", "program": "dft", "energy_above_hull_meV_per_atom": 31, "magnetic_order": "antiferromagnetic"}, "notes_on_the_results": {"notes": ["A separate calculation of its harmonic spectrum, by frozen waves, found no imaginary mode at its own wavevectors.", "The remaining notes are on the crystal's structure and ground state.", "The crystal lies 31 meV per atom above another structure of this formula, one from the Materials Project in space group Pbca."]}, "run_times": {"this_property": ["r²SCAN+U relaxation in a fixed cell, 7 runs (48 atoms, 108 k-points, spin-polarised): from 38 s (2 steps) to 63 s (5 steps) on 16 vCPUs (AMD EPYC), summing to 6.0 min.", "r²SCAN+U finite-difference Γ-point phonons with their ground state, 3 runs (48 atoms, 30 k-points, spin-polarised): 9.5 to 18 min each on 16 vCPUs (AMD EPYC), summing to 38 min.", "Together these used 12 vCPU-hours."]}}